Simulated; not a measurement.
{"formula": "CaCoP2O7", "space_group": "P2_1/c", "property": "Bader charges", "method": {"name": "r²SCAN+U (U = 2.3 eV on Co), with Bader's analysis of the density", "program": "our DFT code", "known_error": "In our tests on over 100 crystals, our DFT code's and VASP's mean charges of an element differed by 0.01 e in the median, and by about 0.3 e at most, in perchlorates, where our DFT code's match a calculation with all the electrons."}, "notes": ["Sites are numbered by element in the order of the structure's list, and are given only where an element's atoms differ by 0.05 e or more.", "A Bader charge is not an oxidation state: in a salt it's usually smaller, and in an alloy it also counts how the atoms share the space.", "Our own script averages the atoms' charges, and gives any maximum of the density on a bond between two like atoms of a non-metal or metalloid to those atoms.", "The remaining notes are on the crystal's structure and ground state.", "In our tests on oxides, the gap in r²SCAN with a U missed measured ones by 0.5 eV on average, and was about as often too wide as too narrow.", "r²SCAN+U can choose the wrong magnetic order, or give one to a crystal that really has none."], "caution": "The crystal's structure or ground state is in some doubt; see the notes after the results.", "structure": {"cell": {"a": 5.192, "b": 8.115, "c": 13.513, "beta": 111.69}, "sites": [["Ca", "4e", 0.0147, 0.184, 0.227], ["Co", "4e", 0.2829, 0.6424, 0.6019], ["P", "4e", 0.33, 0.2093, 0.0227], ["P", "4e", 0.4261, 0.0239, 0.6706], ["O", "4e", 0.1136, 0.1952, 0.9108], ["O", "4e", 0.198, 0.041, 0.7146], ["O", "4e", 0.2462, 0.1083, 0.1021], ["O", "4e", 0.3108, 0.6171, 0.7643], ["O", "4e", 0.3143, 0.1007, 0.5529], ["O", "4e", 0.3724, 0.6711, 0.4659], ["O", "4e", 0.5027, 0.6528, 0.1577]], "relaxed_in": "r²SCAN+U (U = 2.3 eV on Co)", "starting_structure": "a guess, made by putting other elements into another crystal's structure, and relaxing or resizing it with learned potentials"}, "values": {"mean_charges_e": {"Ca": 1.7, "Co": 1.46, "P": 3.88, "O": -1.56}, "charges_of_unlike_sites_e": {"O1": -1.54, "O2": -1.57, "O3": -1.55, "O4": -1.56, "O5": -1.61, "O6": -1.54, "O7": -1.55}, "mean_basin_volumes_Å3": {"Ca": 12.3, "Co": 10.3, "P": 2.7, "O": 14.9}}, "ground_state": {"method": "r²SCAN+U", "program": "our DFT code", "energy_above_hull_meV_per_atom": 0, "magnetic_order": "antiferromagnetic", "kind_of_order_is_decided_in_this_method": false}, "notes_on_the_results": {"notes": ["The remaining notes are on the crystal's structure and ground state.", "The magnetic order is undecided, since the lowest states are too close to rank with confidence."]}, "run_times": {"this_property": ["Our DFT code, r²SCAN+U single point with Bader charges (44 atoms, 72 k-points, spin-polarised): 2.8 min on 16 vCPUs (AMD EPYC)."]}}